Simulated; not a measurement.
{"formula": "PdAu2", "space_group": "C2/m", "property": "Mössbauer parameters", "of": {"nucleus": "197Au"}, "method": {"name": "r²SCAN", "program": "dft", "known_error": "Those of linear gold(I) were 11 to 38% too small, and those of square-planar gold(III) up to 1.9 mm/s off, most of all where the measured one is near zero."}, "notes": ["Spin–orbit coupling is left out, which can move the gradients at and beside Au. In our tests it moved some heavy elements' by next to nothing, and Bi's in Bi₂Se₃ by over half."], "caution": "Some of these results are doubtful; see the notes after them.", "values": {"sites": {"Au1": {"isomer_shift_mm_per_s": null, "quadrupole_splitting_mm_per_s": 0.18, "Vzz_1e21_V_per_m2": 1.57, "asymmetry": 0.65, "Vzz_axis": "at 63° to its shortest bond (to Pd)"}, "Au2": {"isomer_shift_mm_per_s": null, "quadrupole_splitting_mm_per_s": 0.23, "Vzz_1e21_V_per_m2": 2.01, "asymmetry": 0.76, "Vzz_axis": "at 53° to its shortest bond (to Au)"}, "Au3": {"isomer_shift_mm_per_s": null, "quadrupole_splitting_mm_per_s": -0.17, "Vzz_1e21_V_per_m2": -1.57, "asymmetry": 0.51, "Vzz_axis": "at 36° to its shortest bond (to Pd)"}}}, "structure": {"cell": {"a": 8.844, "b": 4.116, "c": 5.689, "beta": 105.87}, "sites": [["Pd", "4i", 0.3329, 0, 0.1674], ["Au", "2a", 0, 0, 0], ["Au", "2c", 0, 0, 0.5], ["Au", "4i", 0.3332, 0, 0.6717]], "relaxed_in": "r²SCAN", "starting_structure": "a calculated one from the Alexandria database"}, "ground_state": {"method": "r²SCAN", "program": "dft", "energy_above_hull_meV_per_atom": 5, "magnetic_order": "none"}, "notes_on_the_results": {"notes": ["The parameters are for atoms at rest. Velocities are for the γ ray of 77.3 keV. The splitting has the sign of eQVzz, for the ground level's tabulated quadrupole moment Q of +547 mb (Stone, IAEA, INDC(NDS)-0833, 2021). A site's number counts its element's sites in the structure's order.", "At Au1 the isomer shift comes out as −0.05 mm/s.", "At Au1, a coarser mesh of k-points changes the quadrupole splitting by 0.02 mm/s.", "At Au2 the isomer shift comes out as −0.46 mm/s.", "At Au2, a coarser mesh of k-points changes the quadrupole splitting by 0.02 mm/s.", "At Au3 the isomer shift comes out as −0.07 mm/s.", "By Löwdin's projections in the DFT code, Au1's d orbitals hold 9.74 electrons, and dxy + dx²−y² − (dxz + dyz)/2 − dz² is +0.01, with z along the axis of Vzz; Au2's d orbitals hold 9.76 electrons, and dxy + dx²−y² − (dxz + dyz)/2 − dz² is +0.01, with z along the axis of Vzz; Au3's d orbitals hold 9.75 electrons, and dxy + dx²−y² − (dxz + dyz)/2 − dz² is 0.00, with z along the axis of Vzz. These counts move charge from anions to cations, so they compare only between sites with like neighbours, and to about 0.03 electron. A positive imbalance makes Vzz more positive, but uneven p orbitals, which aren't counted, often outweigh it.", "The isomer shift is against a source in Pt, from the density at the nucleus by a straight line that is fitted to the measured shifts of 12 sites. It misses those by nearly a fifth of their range, so the shift isn't given as a value."]}, "run_times": {"this_property": ["r²SCAN single point with electric field gradients (6 atoms, 4,320 k-points): 82 s on 16 vCPUs (Intel Xeon).", "r²SCAN single point with electric field gradients on a coarser k-mesh as a check (6 atoms, 1,944 k-points): 57 s on 4 vCPUs (Intel Xeon).", "r²SCAN single point (6 atoms, 972 k-points): 29 s on 4 vCPUs (AMD EPYC).", "Together these used 28 vCPU-minutes."]}}